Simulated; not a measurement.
{"step": "Si–H → bare Si + H in a nearby bond, in a cell of charge −1", "site": "a dangling bond on Si, backed by one Ge, one O and one Si", "place": "0.7 Å into the Si₀.₅Ge₀.₅ from interface 2, strained Si₀.₅Ge₀.₅(001) under SiO₂", "stack": "SiO₂ on strained Si₀.₅Ge₀.₅(001)", "series": ["H that leaves one passivated site, to end in a nearby bond (at H111, a dangling bond on Si, backed by one Ge, one O and one Si) in a stack of SiO₂ on strained Si₀.₅Ge₀.₅(001), by the charge", "the step X–H → bare X + H in a nearby bond, in a cell of charge −1 (X is the site's own atom), at the dangling bonds in a stack of SiO₂ on strained Si₀.₅Ge₀.₅(001)", "X–H → bare X + H in a nearby bond, in a cell of charge −1 (X is the site's own atom), at the dangling bond that H111 leaves in a stack of SiO₂ on Si(001) (model 3), and in stacks of the same bonding, by the channel's share of Ge"], "model": "The clean cell has 208 atoms and is 10.9 × 10.9 Å in the plane. It repeats 18 Å of Si₀.₅Ge₀.₅ and 12 Å of amorphous SiO₂, with no vacuum. In the plane the Si₀.₅Ge₀.₅ has r²SCAN's lattice constant of Si (a = 5.444 Å). The alloy is ordered, but its atoms that bond to the film's anions are all Si, and so are those that bear H. Its band edges are those of a 16-atom cell, which in r²SCAN lay within 0.06 eV (about 10% of the gap) of the mean of six random 64-atom ones. The film is one small, fully bonded network of about 2.2 g/cm³, which stands in for the glass. The channel's atoms with one, two and three bonds to O number 2, 5 and 2 at interface 1, and 2, 5 and 0 at interface 2. The cell has the bonds of a model of SiO₂ on Si(001). That is one of 48 networks that were annealed by switching bonds under a model of springs, with six H atoms on chosen sorts of site. The learned potential PET-MAD relaxed the lowest, and r²SCAN chose among eight for a low energy, a clean gap, a small field in the channel and a usual density. The cell was aged until 47 anneals and pushes with PET-MAD proposed nothing that r²SCAN put 0.01 eV lower. r²SCAN then relaxed its atoms and its period. A real interface has many local structures, and this is only one. The disorder of so small a cell leaves a built-in field of about 0.5 V/nm in the film, in HSE06, which shifts its levels with depth.", "method": "Plane-wave PAW DFT in our DFT code, with waves that fade out about a cutoff of 510 eV and end at 561, the one k-point (¼, ¼, ¼) and 0.01 eV of Gaussian smearing. A model of springs sketched routes for this step, with its possible partners and the sides from which they meet. A learned potential followed those, and proposed 4 routes. The meta-GGA r²SCAN took a single point at each one's top, and relaxed the ends of each, with all atoms free in a fixed lattice. It ran a climbing-image nudged elastic band of five inner images on 3 of them, and the one with about the lowest top is given, with a preference for the named bonds and for low ends. The screened hybrid HSE06 then relaxed that route's ends and band again. The values in the double range-separated hybrid HISS are single points on HSE06's structures. A charge's periodic images are removed by this study's own solution of Komsa and Pasquarello's model for layered dielectrics. A band edge is the bulk's in the same functional, lined up by the potential in its layer. Every functional's start, top and end were solved with a search for lower electronic states. This is one step at one site of one model, and another mechanism can be lower. The energies have no vibrations, tunnelling or temperature.", "known_errors": "Against 10 measured activation energies of H₂'s reaction with dangling bonds and of the H's loss, with zero-point terms, HSE06 was 0.35 eV off on average (16% of their size). That missed our marks, but beat predicting no change between like cases. The others' mean misses were: HISS 0.36 eV (17%), r²SCAN 0.39 eV (18%). At the Si and Ge of a channel, its barriers counted from H₂ in the gas were on average 0.33 eV too low (21%), and its energies to free an H atom 0.48 eV too high (18%). Some of the measured barriers count from H₂ dissolved in the oxide, which could move that first error by 0.1 eV (6%) either way. Those are all in Si, SiGe, SiC or SiO₂, and no other material's, passivant's or step's energy was checked. This stack's HSE06 barrier for electrons from Si₀.₅Ge₀.₅ into amorphous SiO₂, as a mean over its interfaces, is 0.70 eV (23%) under one laboratory's measurement. In 162 cases drawn at random, a wider search from another seed found a top over 0.1 eV lower in r²SCAN for 11, by up to 1.05 eV (65% of its barrier). In 124 cases, VASP's r²SCAN barrier on the same structures differed by 0.01 eV on average (0.9%).", "notes": ["In HSE06 the path passes a well of at least 0.27 eV, so it is more than one step, and only one of its tops was climbed.", "In r²SCAN the path passes a well of at least 1.66 eV, which may come from a detour of the band, and only one of its tops was climbed.", "In r²SCAN another route's end, with the products placed otherwise, lies 0.06 eV under this one's, so the barrier from there is that much higher.", "In HSE06, HISS and r²SCAN the start has an electron in the stack's own bands, or on atoms further from the site. Its energy then may depend on this thin cell, so no barrier or reaction energy uses it.", "In HSE06, HISS and r²SCAN the end has an electron in the stack's own bands, or on atoms further from the site. Its energy then may depend on this thin cell, so no barrier or reaction energy uses it."], "conventions": "The reaction energy is the end's less the start's. Each is this route's own local minimum, with the reactants or the products side by side, and their lowest form can lie well under it. Atoms keep their numbers in the clean stack, but for added ones and the site's own H, which follow those, and z runs across the layers. Each near atom is given in one periodic image, so a bond may cross the cell's edge. An IAO charge is an atom's charge in our DFT code's intrinsic atomic orbitals. This thin cell's gap is wider than the bulk's, so it can hold a carrier on atoms that it would leave in a thick layer.", "bonds_in_HSE06": {"broken": ["Si1–H209", "Si4–Si10"], "formed": ["Si4–H209", "Si10–H209"]}, "eV over the neutral passivated site alone and an electron at the conduction edge of Si₀.₅Ge₀.₅": {"top": {"HSE06": 3.01, "HISS": 3.26, "r²SCAN": 3.0}}, "paths": {"HSE06": {"distance_along_it_angstrom": [0.0, 1.53, 2.96, 3.93, 5.21, 6.25, 7.31], "uncorrected_energy_eV": [0.0, 0.39, 1.87, 1.61, 2.59, 2.31, 2.17], "lengths_angstrom": {"Si1–H209": [1.46, 1.48, 1.99, 2.7, 2.57, 2.87, 3.19], "Si4–Si10": [2.36, 2.36, 2.35, 2.37, 3.09, 3.49, 3.22], "Si4–H209": [4.3, 3.21, 1.66, 1.5, 1.47, 1.49, 1.54], "Si10–H209": [3.25, 2.9, 2.59, 2.77, 2.31, 2.05, 1.72]}}, "r²SCAN": {"distance_along_it_angstrom": [0.0, 1.72, 2.88, 4.47, 6.08, 7.77, 9.05], "uncorrected_energy_eV": [0.0, 1.83, 0.17, 1.09, 1.52, 2.61, 2.1], "lengths_angstrom": {"Si1–H209": [1.46, 1.53, 1.45, 1.53, 2.72, 2.53, 3.18], "Si4–Si10": [2.36, 2.37, 2.35, 2.36, 2.36, 2.73, 3.22], "Si4–H209": [4.34, 2.86, 3.61, 2.62, 1.49, 1.61, 1.54], "Si10–H209": [3.28, 1.89, 2.89, 2.73, 2.81, 1.65, 1.71]}}}, "hydrogen's_vibrations_in_r²SCAN": {"moving_atoms_with_all_others_held": ["H209"], "harmonic_modes_per_cm": {"start": [621, 785, 2330], "top": [617, 971, 1504], "end": [672, 689, 1925]}, "note": "The top's unstable mode needs atoms that are held here, so it isn't among these, and the top's zero-point term keeps a mode too many.", "zero_point_energy_to_add_eV": {"barrier": {"H": -0.04, "D": -0.028}, "reverse_barrier": {"H": -0.012, "D": -0.008}, "reaction_energy": {"H": -0.028, "D": -0.02}}}, "electrons_in_HSE06": {"gap of Si₀.₅Ge₀.₅, eV": 0.74, "start": {"iao_charges": {"H209": -0.12, "Si1": 0.7, "Si4": 1.09, "Si10": -0.13}, "hirshfeld_spins": {"Si48": 0.02, "Si32": 0.02, "Si44": 0.02, "Si46": 0.02}}, "top": {"iao_charges": {"H209": -0.16, "Si1": 0.27, "Si4": 1.16, "Si10": -0.08}, "hirshfeld_spins": {"Si10": 0.37, "Si4": 0.08}, "localised orbitals over the valence edge of Si₀.₅Ge₀.₅": [{"eV": 0.2, "spin": "down", "filling": 1.0, "largest_shares": {"Si1": 0.38, "Si10": 0.1, "Ge9": 0.07, "O154": 0.06}}, {"eV": 0.68, "spin": "up", "filling": 1.0, "largest_shares": {"Si10": 0.25, "Si1": 0.08, "H209": 0.07, "Ge9": 0.06}}]}, "end": {"iao_charges": {"H209": -0.19, "Si1": 0.31, "Si4": 1.27, "Si10": 0.14}, "hirshfeld_spins": {"Si10": 0.02, "Si32": 0.02, "Si46": 0.02, "Si48": 0.02}}}, "ends_in_HSE06": {"start": [{"atom": "H209", "bonds_angstrom": {"Si1": 1.46}}, {"atom": "Si1", "bonds_angstrom": {"H209": 1.46, "O154": 1.639, "Si10": 2.333, "Ge9": 2.36}, "bond_angles_degrees": [105.0, 105.6, 107.5, 108.1, 114.9, 116.0]}, {"atom": "Si4", "bonds_angstrom": {"O161": 1.645, "O205": 1.654, "Si10": 2.358, "Ge15": 2.397}, "bond_angles_degrees": [107.8, 108.3, 108.4, 109.2, 110.3, 112.8]}, {"atom": "Si10", "bonds_angstrom": {"Si1": 2.333, "Si19": 2.345, "Si4": 2.358, "Ge18": 2.406}, "bond_angles_degrees": [104.8, 106.6, 108.4, 109.4, 111.4, 115.6]}], "end": [{"atom": "H209", "bonds_angstrom": {"Si4": 1.542, "Si10": 1.716}, "bond_angles_degrees": [161.7]}, {"atom": "Si1", "bonds_angstrom": {"O154": 1.681, "Si10": 2.337, "Ge9": 2.474}, "bond_angles_degrees": [79.3, 101.6, 103.4]}, {"atom": "Si4", "bonds_angstrom": {"H209": 1.542, "O161": 1.619, "O205": 1.624, "Ge15": 2.369}, "bond_angles_degrees": [98.2, 103.7, 104.9, 111.8, 115.2, 119.9]}, {"atom": "Si10", "bonds_angstrom": {"H209": 1.716, "Si1": 2.337, "Si19": 2.338, "Ge18": 2.392}, "bond_angles_degrees": [89.2, 94.3, 102.8, 110.7, 120.3, 126.0]}]}, "near_atoms_in_HSE06_angstrom": {"start": {"H209": [-0.77, 2.98, -0.46], "Si4": [1.23, -0.72, 0.44], "Si10": [0.1, 0.83, 1.81], "O205": [0.16, -1.88, -0.07], "O161": [1.84, 0.03, -0.89], "O154": [-2.29, 1.05, -0.37], "Si1": [-1.38, 2.08, 0.52], "Si3": [-1.01, -2.95, 0.4], "Si19": [-1.22, -0.49, 3.24], "Si129": [-3.13, 0.57, -1.65], "Si120": [2.9, 0.94, -1.71], "Ge15": [2.92, -1.81, 1.75], "O202": [2.13, 2.16, -2.45], "O187": [1.17, 3.86, -0.62], "Ge18": [1.5, 2.24, 3.16], "Si133": [1.33, 3.54, -2.19], "O178": [-0.11, 3.33, -2.88], "Ge9": [-2.6, 3.48, 1.98], "Ge20": [1.5, -3.27, 3.12], "O189": [-3.8, 1.87, -2.37], "Si2": [1.7, 5.01, 0.44], "Ge25": [-2.57, 0.77, 4.73], "Si142": [-1.21, 4.27, -3.59], "Si26": [0.18, 3.62, 4.58], "O156": [-3.25, 5.18, -0.59], "Si6": [-4.15, 4.63, 0.66], "O207": [-1.63, -5.42, -2.62]}, "top, those over 0.1 Å from the start": {"H209": [0.0, 0.0, 0.0], "Si4": [1.15, -0.91, 0.07], "Si10": [-0.1, 1.15, 2.0], "O205": [0.34, -2.32, -0.21], "O161": [2.1, -0.3, -1.12], "Si1": [-1.21, 2.26, 0.19], "Si3": [-1.0, -3.09, 0.37], "Si120": [3.0, 0.88, -1.77], "Ge15": [2.79, -1.71, 1.72], "O202": [2.1, 2.09, -2.39], "Ge18": [1.48, 2.33, 3.27], "Ge9": [-2.51, 3.44, 1.9], "Si26": [0.16, 3.69, 4.68], "O156": [-3.38, 5.14, -0.64]}, "end, those over 0.1 Å from the start": {"H209": [0.78, 0.03, 1.31], "Si4": [1.41, -0.97, 0.32], "Si10": [-0.26, 1.21, 1.99], "O161": [1.89, -0.05, -0.92], "Si1": [-1.21, 2.22, 0.1], "Ge15": [3.02, -1.92, 1.78], "Ge9": [-2.43, 3.38, 1.91], "Si6": [-4.08, 4.56, 0.69]}}, "other_routes_in_r²SCAN": ["Its top lies 0.23 eV over the given one's.", "Its top lies 0.29 eV over the given one's."], "in_a_second_code_eV": {"about": "r²SCAN single points on the same structures, over the start and uncorrected.", "VASP 6.6.1": {"top": 2.62, "end": 2.1}, "our DFT code": {"top": 2.61, "end": 2.1}}, "run_times": ["r²SCAN relaxation in our DFT code (208 atoms): 57 s on 16 vCPUs (AMD EPYC).", "r²SCAN single point with a search for lower states in our DFT code (208 atoms): 113 s on 16 vCPUs (AMD EPYC).", "searches for saddles and their ends with a learned potential, and not DFT (208 atoms): 39 s on one shared H100.", "r²SCAN single point in our DFT code, 4 runs (208 atoms): 68 to 103 s each on 16 vCPUs (AMD EPYC, Intel Xeon, Intel Xeon 6975P-C).", "r²SCAN relaxation of a reaction's end in our DFT code, 8 runs (208 atoms): 113 to 672 s each on 16 vCPUs (AMD EPYC, AMD EPYC 9755, Intel Xeon, Intel Xeon 6975P-C).", "r²SCAN elastic band in our DFT code, 3 runs (208 atoms): 70 to 120 s each on one H100.", "r²SCAN single point with a search for lower states in our DFT code, 3 runs (208 atoms): 13 s each on one H100.", "HSE06 relaxation in our DFT code (208 atoms): 292 s on 16 vCPUs (AMD EPYC).", "HSE06 single point with a search for lower states in our DFT code (208 atoms): 31 s on one H200.", "HSE06 relaxation of a reaction's end in our DFT code, 2 runs (208 atoms): 20 to 21 s each on one H100.", "HSE06 elastic band in our DFT code (208 atoms): 314 s on one H100.", "HSE06 single point with a search for lower states in our DFT code, 3 runs (208 atoms): 37 to 38 s each on one H100.", "HISS single point with a search for lower states in our DFT code, 4 runs (208 atoms): 47 to 64 s each on one H100.", "r²SCAN displacements of hydrogen in our DFT code, 3 runs (208 atoms): 532 to 564 s each on 16 vCPUs (AMD EPYC 9755)."]}